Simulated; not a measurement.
{"formula": "RbCdB3O6", "space_group": "C2/c", "property": "orbital make-up of the electronic states", "method": {"name": "r²SCAN, with Löwdin's projections of the states", "program": "our DFT code", "known_error": "In our tests on 61 crystals, our DFT code and VASP agreed within 0.05 eV on a centre and 1 point on a share nine times in ten, but another choice of orbitals often changes a share by 10 to 60% of itself, and typically moves a centre by 0.1 eV, or by 0.3 for an early metal's d and 0.7 for a metal's p."}, "notes": ["Our DFT code projects the states on free atoms' orbitals, made orthogonal by Löwdin's method, and our own script averages over energy, so counts and shares are approximate.", "A shell's centre is the mean energy of the middle 80% of its filled states, over all its element's atoms, and its marks are the means around their 10% and 90% points. Its count includes its share of the bonds, so a formally empty shell has one too.", "What a shell has below the lowest energy that is counted, as in the 2s bands of N, O and F, is left out, so its count can be short.", "In our tests against measurement (in arXiv:1505.05245 and arXiv:2007.11150), r²SCAN put the d states of Zn and Cd 1.6 to 3.2 eV too high.", "Energies are from the valence-band top, and states are counted down to −12 eV, or −17 for Rb 4p and Cd 4d. A shell may have gaps between its marks, so its centre is a mean and needn't be a level. Weight in a distant band can pull a mark far out, and the centre too.", "The shares of the highest filled and the lowest empty state are means over any states that are degenerate with them. Those within 0.3 eV can differ, since a flatter band nearby can outweigh that state.", "These states are calculated without spin–orbit coupling, which would split Rb 4p.", "The remaining notes are on the crystal's structure and ground state.", "The gap in r²SCAN is typically 20 to 30% too narrow, by our tests."], "caution": "Some of these results are doubtful; see the notes after them.", "values": {"filled_shells": {"Rb 4p": {"electrons_per_atom": 6.0, "centre_eV": -8.48, "lower_mark_eV": -8.8, "upper_mark_eV": -8.0}, "Cd 4d": {"electrons_per_atom": 9.9, "centre_eV": -5.77, "lower_mark_eV": -6.3, "upper_mark_eV": -3.6}, "B 2p": {"electrons_per_atom": 1.1, "centre_eV": -4.82, "lower_mark_eV": -7.5, "upper_mark_eV": -2.0}, "O 2p": {"electrons_per_atom": 5.0, "centre_eV": -2.87, "lower_mark_eV": -7.2, "upper_mark_eV": -0.6}}, "shares_within_0.3_eV_of_the_valence_band_top_percent": {"O 2p": 91, "Cd 4d": 5, "B 2p": 1, "the rest": 3}, "shares_within_0.3_eV_of_the_conduction_band_bottom_percent": {"O 2p": 7, "B 2p": 1, "the rest": 92}, "shares_of_the_highest_filled_state_percent": {"O 2p": 90, "Cd 4d": 7, "B 2p": 1, "the rest": 2}, "shares_of_the_lowest_empty_state_percent": {"O 2p": 5, "the rest": 94}}, "structure": {"cell": {"a": 7.409, "b": 13.36, "c": 12.627, "beta": 106.34}, "sites": [["Rb", "8f", 0.1884, 0.0059, 0.3702], ["Cd", "8f", 0.1697, 0.3231, 0.8775], ["B", "8f", 0.0091, 0.3224, 0.4111], ["B", "8f", 0.2342, 0.442, 0.3726], ["B", "8f", 0.2354, 0.2374, 0.6592], ["O", "8f", 0.0774, 0.4198, 0.4099], ["O", "8f", 0.1068, 0.2451, 0.3781], ["O", "8f", 0.1425, 0.3136, 0.6877], ["O", "8f", 0.1469, 0.3067, 0.0584], ["O", "8f", 0.1801, 0.1382, 0.6659], ["O", "8f", 0.1964, 0.0331, 0.1249]], "relaxed_in": "r²SCAN", "starting_structure": "a calculated one from the Materials Project"}, "ground_state": {"method": "r²SCAN", "program": "our DFT code", "energy_above_hull_meV_per_atom": 11, "magnetic_order": "none"}, "notes_on_the_results": {"notes": ["The highest energy at which Rb 4p holds most of the states is −8.26 eV, and the next band begins 0.30 eV above that.", "The rest of the states lies in shells that aren't named, such as most elements' outer s, or in no orbital, as between the atoms. At the conduction-band bottom it is so large that the named shells are a poor description. Most metals' empty p shells aren't projected on, so their neighbours' counts and shares take in part of that weight."]}, "run_times": {"this_property": ["Our DFT code, r²SCAN single point with density of states (44 atoms, 48 k-points, 405-point k-mesh for the density of states): 1.8 min on 16 vCPUs (AMD EPYC)."]}}